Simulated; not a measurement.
{"formula": "Ag2MgSnSe4", "space_group": "I-4", "property": "surface energy and band edges", "of": {"face": "(1 0 1)", "terminations": ["half a plane of Ag, with Se at 0.74 Å and Mg at 1.35 Å beneath it as cut", "half a plane of Ag, with Se at 0.69 Å, Ag at 1.35 Å, Se at 2.09 Å and Sn at 2.70 Å beneath it as cut"]}, "method": {"name": "r²SCAN+rVV10 on a slab", "program": "dft"}, "notes": ["The cut leaves half of one plane on each side, and a face that ends in a whole plane can have very different values.", "The cut breaks 7.5 Ag–Se (2.63 to 2.65 Å) and 2.5 Mg–Se (2.56 Å) bonds per nm², for the two new faces together.", "The slab's two sides differ, so its energy and stress are their means, and any pair of numbers is in the order of the terminations.", "The slab is bare and stoichiometric. A learned potential (PET-OMat) chose its cut.", "The values leave out spin–orbit coupling.", "The remaining notes are on the crystal's structure and ground state.", "r²SCAN+rVV10 puts Cu's and Ag's filled d levels too high, so such a compound's gap is typically 0.6 to 1.1 eV too narrow, and can close."], "caution": "Some of these results are doubtful; see the notes after them.", "values": {"mean_surface_energy_J_per_m2": null, "ionisation_energy_eV": null, "electron_affinity_eV": null}, "structure": {"cell": {"a": 6.075, "c": 11.688}, "sites": [["Ag", "2a", 0, 0, 0], ["Ag", "2c", 0, 0.5, 0.25], ["Mg", "2b", 0, 0, 0.5], ["Sn", "2d", 0, 0.5, 0.75], ["Se", "8g", 0.2378, 0.2527, 0.6245]], "relaxed_in": "r²SCAN+rVV10", "starting_structure": "a calculated one from the Alexandria database", "slab": {"atoms": 64, "thickness_A": 21.6, "surface_cell": {"a": 7.25, "b": 11.24, "gamma": 101.1}}}, "ground_state": {"method": "r²SCAN+rVV10", "program": "dft", "energy_above_hull_meV_per_atom": 19, "magnetic_order": "none"}, "notes_on_the_results": {"notes": ["As cut, the slab seems to have an electric field inside, from a polar cut or from charge that passes between its sides, and it wasn't relaxed. Another termination of this face needn't have one. Such a field tilts a slab's levels, and makes its energy depend on its thickness. So its figures are unreliable, and none is given as a value."], "on_the_method": {"known_error": "None applies, since it gives no value."}}, "run_times": {"this_property": ["The learned potential PET-OMat, first guess at the structure, which DFT may not use (8 atoms): 9 s on 4 vCPUs (AMD EPYC).", "The learned potential PET-OMat, screening and relaxations of candidate slabs, 5 runs (at most 128 atoms): from 48 s (1 face) to 6.3 min (14 faces) on 16 vCPUs (AMD EPYC), summing to 11 min.", "r²SCAN+rVV10 single point, 36 runs: from 18 s (32 atoms, 6 k-points, cell with vacuum) to 7.1 min (96 atoms, 25 k-points, cell with vacuum) on 16 vCPUs, summing to 60 min.", "r²SCAN+rVV10 single point, 4 runs (8 atoms): from 21 s (128 k-points) to 37 s (165 k-points) on 4 vCPUs (AMD EPYC), summing to 2.0 min.", "r²SCAN+rVV10 relaxation in a fixed cell, 7 runs (cell with vacuum): from 46 s (32 atoms, 8 k-points, 7 steps) to 4.7 min (64 atoms, 8 k-points, 9 steps) on 16 vCPUs, summing to 15 min.", "r²SCAN+rVV10 single point with band energies, 3 runs (cell with vacuum): from 88 s (40 atoms, 16 k-points, bands at 20 k-points) to 3.6 min (64 atoms, 15 k-points, bands at 17 k-points) on 16 vCPUs (AMD EPYC), summing to 7.2 min.", "r²SCAN+rVV10 single point with band energies, 2 runs (8 atoms, bands at 1 k-point): 11 s (75 k-points) and 14 s (5×5×5 k-mesh) on 4 vCPUs (AMD EPYC).", "HSE06 single point (8 atoms, 75 k-points): 18 s on 16 vCPUs (AMD EPYC).", "HSE06 single point (48 atoms, 6 k-points, cell with vacuum): 31 min on 32 vCPUs (AMD EPYC).", "HSE06 single point, 2 runs (6 k-points, cell with vacuum): 10 min (24 atoms) and 19 min (32 atoms) on 16 vCPUs (AMD EPYC).", "Together these used 50 vCPU-hours.", "These runs were for 8 cuts of its faces together."]}}